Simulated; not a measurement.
{"formula": "YbBi2O4Cl", "space_group": "P4/mmm", "property": "electric field gradients and quadrupole couplings", "method": {"name": "r²SCAN", "program": "dft", "known_error": "In our tests on 74 crystals, none a known magnet or with a U, 83 quadrupole couplings lay typically 10% from the measured ones, but small ones can be far off, and in four salts with nearly degenerate d orbitals Fe's Mössbauer splittings were mostly 1.6 to 3 times too large."}, "notes": ["The gradients are for atoms at rest. Vzz is the tensor's principal value of largest size. A coupling is the size of eQVzz/h, for the isotope's tabulated quadrupole moment Q (Stone, IAEA, INDC(NDS)-0833, 2021, and for Bi arXiv:2503.19488). The gradients are calculated with harder PAW data than usual, which can change the gradients at elements other than Bi by about a tenth.", "Spin–orbit coupling is left out, which can move the gradients at and beside Yb and Bi. In our tests it moved some heavy elements' by next to nothing, and Bi's in Bi₂Se₃ by over half.", "The gradients are those of the magnetic state, whose order, uneven filling of the orbitals or slight distortion can give a site a gradient or an asymmetry that the structure's symmetry forbids. Where it makes a site's atoms differ, the largest is given. An NQR line leaves out the hyperfine field of that order, which would split it.", "The remaining notes are on the crystal's structure and ground state.", "r²SCAN binds trivalent Yb too weakly, by about 0.6 eV for each Yb atom beyond its usual error, and divalent YbCl₂ by 0.4, in our tests against measurement. It also puts Yb's filled 4f levels too high, which narrows the gap of a compound of divalent Yb or closes it.", "Beside the open 4f shell of trivalent Ce, Eu or Yb, the gap in r²SCAN usually opens at the 4f levels, and was 4 to 8 times too narrow in our tests on five oxides.", "With spin–orbit coupling a gap in r²SCAN is usually too narrow, so it needn't be nearer the real one than the gap without.", "r²SCAN can choose the wrong magnetic order, or give one to a crystal that really has none."], "caution": "Some of these results are doubtful; see the notes after them.", "values": {"sites": {"Yb": {"Vzz_1e21_V_per_m2": null}, "Bi": {"Vzz_1e21_V_per_m2": -27.4, "asymmetry": 0.0, "Vzz_axis": "along c", "isotope": "209Bi", "quadrupole_coupling_size_MHz": 279, "highest_NQR_line_MHz": 46.6}, "O": {"Vzz_1e21_V_per_m2": 5.78, "asymmetry": 0.93, "isotope": "17O", "quadrupole_coupling_size_MHz": 3.58, "highest_NQR_line_MHz": 0.957}, "Cl": {"Vzz_1e21_V_per_m2": 0.96, "asymmetry": 0.0, "isotope": "35Cl", "quadrupole_coupling_size_MHz": 1.91, "highest_NQR_line_MHz": 0.953}}}, "structure": {"cell": {"a": 3.835, "c": 8.955}, "sites": [["Yb", "1a", 0, 0, 0], ["Bi", "2h", 0.5, 0.5, 0.2762], ["O", "4i", 0, 0.5, 0.1511], ["Cl", "1b", 0, 0, 0.5]], "relaxed_in": "r²SCAN", "starting_structure": "a measured one from the Crystallography Open Database"}, "ground_state": {"method": "r²SCAN", "program": "dft", "energy_above_hull_meV_per_atom": 0, "magnetic_order": "antiferromagnetic"}, "notes_on_the_results": {"notes": ["In 10²¹ V/m², Vzz comes out as −3.56 (asymmetry 0.03) at Yb. That isn't given as a value, since the f shell may be partly filled, and this calculation can't be relied on for which of its orbitals are filled.", "By Löwdin's projections, Bi's p orbital along the axis of Vzz holds 0.67 electrons, and the two across it 0.53 each on average. These counts move charge from anions to cations, so they compare only between sites with like neighbours, and to about 0.03 electron. In our tests an imbalance of under 0.2 electron followed the gradient poorly.", "Where the asymmetry is near 1, Vzz's sign and axis say little."]}, "run_times": {"this_property": ["r²SCAN single point with electric field gradients (16 atoms, 192 k-points, spin-polarised, 800 eV cutoff): 50 s on 16 vCPUs (AMD EPYC).", "r²SCAN single point (16 atoms, 192 k-points, spin-polarised): 24 s on 16 vCPUs (AMD EPYC).", "Together these used 20 vCPU-minutes."]}}